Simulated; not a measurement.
{"formula": "AgGaSe2", "space_group": "I-42d", "property": "point defect", "of": {"defect": "F on Se's site"}, "method": {"name": "r²SCAN+rVV10 supercell at one k-point, searched from several starting structures in PBEsol, corrected for its size, and set against HSE06's band edges", "program": "VASP 6.6.1, with our DFT code for the band edges and the permittivity, and pydefect 0.10.1 for the correction"}, "notes": ["F₂ is taken as no richer than at 1000 K and 1 bar, and all else is at 0 K.", "Only the nearest neighbours are listed, so longer bonds may be left out.", "The remaining notes are on the crystal's structure and ground state.", "r²SCAN+rVV10 puts Cu's and Ag's filled d levels too high, so such a compound's gap is typically 0.6 to 1.1 eV too narrow, and can close."], "caution": "Some of these results are doubtful; see the notes after them.", "values": {"host_band_gap_eV": 1.44, "stable_charges": [1, -1], "transition_levels": [{"charges": "+1/-1", "above_valence_band_eV": 1.01, "below_conduction_band_eV": 0.43}], "formation_energy_with_fermi_level_at_valence_band_top_eV": {"+1": 0.77, "0": 2.1, "-1": 2.8}, "formation_energy_with_fermi_level_in_mid_gap_eV": 1.49, "growth_for_these_energies": {"favours_the_defect": "most", "chemical_potentials_from_elements_at_0_K_eV": {"F": -3.67, "Se": -0.65}, "in_equilibrium_with": ["elemental Ag", "solid GaF₃ from the Materials Project", "solid Ga₂Se₃ from the Materials Project"]}}, "structure": {"cell": {"a": 5.989, "c": 10.916}, "sites": [["Ag", "4a", 0, 0, 0], ["Ga", "4b", 0, 0, 0.5], ["Se", "8d", 0.2813, 0.25, 0.125]], "relaxed_in": "r²SCAN+rVV10", "starting_structure": "a calculated one from the Open Quantum Materials Database"}, "ground_state": {"method": "r²SCAN+rVV10", "program": "our DFT code", "energy_above_hull_meV_per_atom": 0, "magnetic_order": "none"}, "notes_on_the_results": {"notes": ["Charges from +1 to −1 were calculated, in a supercell of 48 atoms whose images lie 10.9 Å apart. There, at one mean-value k-point, away from Γ, VASP relaxed twelve defect structures with PBEsol, and then, with r²SCAN+rVV10, the best at each charge that the defect held. A relaxation stops, often at its first step in the second functional, once it is predicted to gain under 4 meV more in the first or 8 meV in the second, and that gain is counted. One that runs out of steps may have up to 50 meV left. The size correction (after Kumagai and Oba) uses a static permittivity of 10.4. Of two sites it is on the one that is lowest at a charge of +1, by 0.01 eV in PBEsol. Its other charges were started only there, and on another site its levels may differ.", "Aligned by the mean electrostatic potential, HSE06's valence-band top lies 0.35 eV below r²SCAN+rVV10's, and its conduction-band bottom 0.27 eV above r²SCAN+rVV10's, whose gap is 0.82 eV with the supercell's settings. Unless it is said below, a deep level stays put while those edges move, so its depth changes by that edge's shift.", "The level (+1/−1) takes more than one electron at once (negative U), and there the charge 0 lies 0.31 eV higher.", "At a charge of +1, it has 2 Ga at 1.99 Å, where Se had 2 Ga at 2.41 Å and 2 Ag at 2.63 Å (of which 2 Ag are now 3.85 to 4.00 Å away), and lies 0.9 Å off the site. At a charge of −1, it has 2 Ga at 1.84 to 2.58 Å and 2 Ag at 2.54 to 2.83 Å, where Se had 2 Ga at 2.41 Å and 2 Ag at 2.63 Å, and lies 1.1 Å off the site, and one Ga atom has moved 0.9 Å towards the defect's site.", "The following capture's numbers are only for information, and aren't settled, since its level may in truth be shallow. At a charge of 0 the defect can capture an electron from the conduction-band bottom, which frees 0.74 eV. The atoms then move, by 5.3 amu^½ Å in mass-weighted distance, and give 0.39 eV to phonons, so the emission peaks at 0.35 eV. Of that relaxation, 0.07 eV is the correction for the cell's size, mostly for the ions' polarisation beyond it. The motion and its forces are only those within the cell. By the forces that set off that motion, the phonons' mean energy is 23 meV, and so the Huang–Rhys factor is 17. That makes the band 0.22 eV wide at half its height in the cold, and 0.35 eV at 300 K. The two states' parabolas cross 0.08 eV up, which is the classical barrier to capture without light. Any error in HSE06's gap passes into these energies. This capture is at the level (0/−1), 0.70 eV above the valence-band top and 0.74 eV below the conduction-band bottom. That isn't among the levels above, since the state at a charge of 0 misses being stable by 0.31 eV where it comes nearest. In that state, with one unpaired electron and 38% of the atoms' spin on one Ga and one Se, it has 2 Ga at 1.87 to 2.55 Å and 2 Ag at 2.47 to 2.72 Å, where Se had 2 Ga at 2.41 Å and 2 Ag at 2.63 Å, and lies 0.9 Å off the site, and 2 Ag atoms have moved 0.7 to 0.8 Å towards the defect's site.", "The remaining notes are on the crystal's structure and ground state.", "The crystal's relaxation began in space group Cc with 8 atoms in the primitive cell, and ended within 0.03 Å of the higher symmetry of space group I-42d.", "An estimate puts this formula's other structure higher. It rests on a stored DFT result in our DFT code's r²SCAN+rVV10."], "on_the_method": {"known_error": "Twenty donors' levels were 0.15 eV from measured ones on average, but the seven deeper than 0.1 eV were 0.4 off and the worst 1.4; formation energies were 0.5 eV off for Schottky and Frenkel pairs, nearly all in halides, and a like calculation of neutral oxygen vacancies was 0.8 eV off."}}, "run_times": {"this_property": ["Our DFT code, r²SCAN single point, 2 runs (8 atoms): 10 s (60 k-points) and 26 s (200 k-points) on 4 vCPUs (AMD EPYC).", "Our DFT code, r²SCAN single point with band energies (8 atoms, 120 k-points, bands at 172 k-points): 15 s on 16 vCPUs (AMD EPYC).", "Our DFT code, r²SCAN single point with band energies, 2 runs (8 atoms): 17 s (5×5×5 k-mesh, bands at 4 k-points) and 19 s (120 k-points, bands at 5 k-points) on 4 vCPUs (AMD EPYC).", "Our DFT code, HSE06 single point with band energies (8 atoms, 75 k-points, bands at 3 k-points): 1.8 min on 16 vCPUs (AMD EPYC).", "Our DFT code, r²SCAN DFPT Γ-point phonons, permittivity and Born charges with their ground state (8 atoms, 120 k-points, further k-points of its own for the field's response): 1.8 min on 16 vCPUs (AMD EPYC).", "pydefect, finite-size charge corrections, 17 runs: 2 to 4 s each on 4 vCPUs, summing to 46 s.", "Its runs, timed or not, include those on the perfect crystal, and any on an element, but not those behind its hull of competing phases."]}}